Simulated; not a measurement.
{"formula": "ZrP2O6F2", "space_group": "P-3m1", "property": "spin–orbit splittings at the band edges", "method": {"name": "r²SCAN with spin–orbit coupling", "program": "dft", "known_error": "In our tests on 11 semiconductors with no atom heavier than tellurium, r²SCAN's split-off energies were typically 5% under the measured ones (in Carrier and Wei, arXiv:cond-mat/0403409), while its gaps are usually too narrow, and its spin splittings have had only one test against measurement (Sakano et al., arXiv:1205.3005)."}, "notes": ["The bands, and so the gap, were made self-consistent with spin–orbit coupling, with no atom moved.", "The crystal has an inversion, which with time reversal keeps every level twofold, so no band's spins are split.", "The remaining notes are on the crystal's structure and ground state.", "The gap in r²SCAN+rVV10 is typically 20 to 30% too narrow, by our tests."], "caution": "The crystal's structure or ground state is in some doubt; see the notes after the results.", "structure": {"cell": {"a": 5.464, "c": 5.695}, "sites": [["Zr", "1a", 0, 0, 0], ["P", "2d", "1/3", "2/3", 0.2771], ["O", "6i", 0.1796, 0.8204, 0.2067], ["F", "2d", "1/3", "2/3", 0.549]], "relaxed_in": "r²SCAN+rVV10", "starting_structure": "a calculated one, made by putting other elements into a structure from the Materials Project or the Crystallography Open Database and relaxing it with the learned potential PET-OMat"}, "values": {"r²SCAN_gap_without_the_coupling_eV": 4.81, "r²SCAN_gap_with_the_coupling_eV": 4.81, "valence_top_at": "Γ", "conduction_bottom_at": "Γ", "valence_spin_splitting_meV": 0, "valence_spin_splitting_coefficient_α_eV_Å": 0, "conduction_spin_splitting_meV": 0, "conduction_spin_splitting_coefficient_α_eV_Å": 0}, "ground_state": {"method": "r²SCAN+rVV10", "program": "dft", "energy_above_hull_meV_per_atom": 0, "magnetic_order": "none"}, "notes_on_the_results": {"notes": ["Without the coupling, neither edge is a threefold level that lies clear of the other bands, so no split-off energy is given.", "The remaining notes are on the crystal's structure and ground state.", "The crystal's relaxation moved far from the starting structure."]}, "run_times": {"this_property": ["r²SCAN single point, 2 runs (11 atoms): 6 s (72 k-points) and 8 s (336 k-points) on 4 vCPUs (AMD EPYC).", "r²SCAN single point with band energies, 2 runs (11 atoms, 72 k-points): 6 s (bands at 3 k-points) and 7 s (bands at 74 k-points) on 4 vCPUs (AMD EPYC).", "r²SCAN+SOC single point with band energies (11 atoms, 72 k-points, with a search for the band edges over many further k-points): 7 s on 16 vCPUs (AMD EPYC).", "Together these used 3.7 vCPU-minutes."]}}